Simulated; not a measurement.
{"formula": "ZrO2", "space_group": "Fm-3m", "property": "spin–orbit splittings at the band edges", "method": {"name": "r²SCAN with spin–orbit coupling", "program": "dft", "known_error": "In our tests on 11 semiconductors with no atom heavier than tellurium, r²SCAN's split-off energies were typically 5% under the measured ones (in Carrier and Wei, arXiv:cond-mat/0403409), while its gaps are usually too narrow, and its spin splittings have had only one test against measurement (Sakano et al., arXiv:1205.3005)."}, "notes": ["The bands, and so the gap, were made self-consistent with spin–orbit coupling, with no atom moved.", "The crystal has an inversion, which with time reversal keeps every level twofold, so no band's spins are split.", "The remaining notes are on the crystal's structure and ground state.", "A real form can lie above another if it is made at high pressure or temperature. DFT can also misrank two forms, as r²SCAN puts rutile above anatase, and hcp Co above bcc.", "The gap in r²SCAN is typically 20 to 30% too narrow, by our tests."], "values": {"r²SCAN_gap_without_the_coupling_eV": 3.89, "r²SCAN_gap_with_the_coupling_eV": 3.89, "valence_top_at": "X", "conduction_bottom_at": "Γ", "valence_spin_splitting_meV": 0, "valence_spin_splitting_coefficient_α_eV_Å": 0, "conduction_spin_splitting_meV": 0, "conduction_spin_splitting_coefficient_α_eV_Å": 0}, "measured": ["Measured: band gap 6.1 eV (cubic, direct).", "Measured: band gap 5.8 eV (cubic fluorite, indirect)."], "structure": {"cell": {"a": 5.089}, "sites": [["Zr", "4a", 0, 0, 0], ["O", "8c", 0.25, 0.25, 0.25]], "relaxed_in": "r²SCAN", "starting_structure": "a measured one from the Crystallography Open Database"}, "ground_state": {"method": "r²SCAN", "program": "dft", "energy_above_hull_meV_per_atom": 56, "magnetic_order": "none"}, "notes_on_the_results": {"notes": ["Without the coupling, neither edge is a threefold level that lies clear of the other bands, so no split-off energy is given.", "The remaining notes are on the crystal's structure and ground state.", "The crystal lies 56 meV per atom above another structure of this formula, a measured one (COD 2300296) in space group P2_1/c."]}, "run_times": {"this_property": ["r²SCAN+SOC single point with band energies (3 atoms, 7×7×7 k-mesh, with a search for the band edges): 6 s on 4 vCPUs (AMD EPYC)."]}}